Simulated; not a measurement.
{"formula": "Ba3Si4P6", "space_group": "P2_1/m", "property": "point defect", "of": {"defect": "S on P's site", "site": ["P", "4f", 0.2936, 0.0023, 0.1822]}, "method": {"name": "DD-RSH-CAM supercell at one k-point, with the atoms held where r²SCAN left them after a search in PBEsol, and corrected for its size", "program": "VASP 6.6.1, with our DFT code for the band gap and the permittivities, and pydefect 0.10.1 for the correction", "known_error": "Seventeen donors' levels were 0.19 eV from measured ones on average, but the six deeper than 0.1 eV were 0.4 off and the worst 1.7."}, "notes": ["Only the nearest neighbours are listed, so longer bonds may be left out.", "A shallow level's depth isn't the hybrid's own, since the model takes its mass and permittivity from the study in r²SCAN."], "caution": "Some of these results are doubtful; see the notes after them.", "values": {"host_band_gap_eV": 1.13, "stable_charges": [1, 0], "transition_levels": [{"charges": "+1/0", "above_valence_band_eV": 1.13, "below_conduction_band_eV": 0.0, "kind": "shallow donor"}]}, "structure": {"cell": {"a": 7.548, "b": 7.334, "c": 11.597, "beta": 99.36}, "sites": [["Ba", "2e", 0.0016, 0.25, 0.0062], ["Ba", "2e", 0.4124, 0.25, 0.6481], ["Ba", "2e", 0.9083, 0.25, 0.6371], ["Si", "2e", 0.3228, 0.25, 0.2974], ["Si", "2e", 0.8261, 0.25, 0.2974], ["Si", "4f", 0.4773, 0.5785, 0.9097], ["P", "2e", 0.1036, 0.25, 0.413], ["P", "2e", 0.6031, 0.25, 0.4133], ["P", "4f", 0.2024, 0.5022, 0.8178], ["P", "4f", 0.2936, 0.0023, 0.1822]], "relaxed_in": "r²SCAN", "starting_structure": "a measured one from the Crystallography Open Database"}, "ground_state": {"method": "r²SCAN", "program": "our DFT code", "energy_above_hull_meV_per_atom": 0, "magnetic_order": "none"}, "notes_on_the_results": {"notes": ["Charges from +1 to −1 were calculated, in a supercell of 52 atoms whose images lie 10.5 Å apart. There, at one mean-value k-point, away from Γ, VASP relaxed eleven defect structures with PBEsol, and then, with r²SCAN, the best at each charge that the defect held. A relaxation stops, often at its first step in the second functional, once it is predicted to gain under 4 meV more in the first or 8 meV in the second, and that gain is counted. One that runs out of steps may have up to 50 meV left. The size correction (after Kumagai and Oba) uses a static permittivity of 15 to 92 by axis. Of three sites it is on the one that is lowest at a charge of +1, by 0.03 and 0.09 eV in PBEsol. Its other charges were started only there, and on another site its levels may differ. Of the four sites that P has, only three were calculated.", "VASP then ran DD-RSH-CAM on two of the defect's structures and on the perfect cell, with the atoms held. Those are the states that were stable in r²SCAN or might become so, and the hybrid hasn't tested any other charge. The valence-band top is the perfect cell's highest level, moved by r²SCAN's step from its k-point to the true top, and the gap of 1.1 eV is DD-RSH-CAM's by our DFT code. DD-RSH-CAM's share of exact exchange falls from 100% at short range to 12% at long range, which is the inverse of the crystal's electronic permittivity, and is half way between at 0.4 Å.", "As the Fermi level rises through the gap, the defect's charge goes from +1 to 0. (+1/0) is shallow: no deeper state of its electron was found, and a hydrogen-like model with a calculated band mass of 0.42 free-electron masses binds it by under 0.01 eV. No negative state was found to be stable in the gap.", "Counting from the valence-band top, the study from r²SCAN's energies, in HSE06's gap of 1.1 eV, has (+1/0) shallow, under 0.01 eV from the conduction-band bottom by a hydrogen-like model.", "At a charge of +1, it has 2 Si at 2.24 Å, where P had 2 Si at 2.24 Å.", "In DD-RSH-CAM some of the charge is in a band at a charge of 0, so that state is left out.", "At a charge of −1 the extra electrons spread widely from each of the search's usual starting structures that settled in PBEsol, whose conduction band lies too low. So three distorted starting structures were relaxed again at a k-point where that band lies 0.72 eV higher. None gave a settled structure with those electrons localised in the gap. A DX centre isn't ruled out.", "These further numbers aren't settled. A state at a charge of 0 isn't counted, since some of the charge is in a band. If it is counted, then by DD-RSH-CAM's own states, at +1 and 0, (+1/0) lies 0.13 eV below the conduction-band bottom. The energy of so spread an electron depends on the cell. At its one k-point, the perfect crystal's lowest empty level lies 0.18 eV above the conduction-band bottom, and the electron gains up to 0.20 eV by exchange with itself.", "The remaining notes are on the crystal's structure and ground state.", "At its size, the gap in r²SCAN is typically 20 to 40% too narrow, by our tests, and can be under half the real one."]}, "run_times": {"this_property": ["Our DFT code, r²SCAN DFPT permittivity and Born charges with their ground state (26 atoms, 60 k-points, further k-points of its own for the field's response): 4.0 min on 16 vCPUs (AMD EPYC).", "Our DFT code, RPA@r²SCAN dielectric matrix at one q-point with its ground state (26 atoms, 2 k-points, 2,642 empty bands, 100 eV screening cutoff): 2.6 min on 16 vCPUs (AMD EPYC).", "Our DFT code, DD-RSH-CAM single point (26 atoms, 24 k-points): 3.0 min on 32 vCPUs (Intel Xeon).", "Our DFT code, DD-RSH-CAM's screened stand-in single point with band energies (26 atoms, 24 k-points, bands at 1 k-point): 3.6 min on 32 vCPUs (Intel Xeon).", "Our DFT code, r²SCAN single point (26 atoms, 18 k-points): 10 s on 4 vCPUs (Intel Xeon 6975P-C).", "Our DFT code, HSE06 single point with band energies (26 atoms, 24 k-points, bands at 1 k-point): 2.7 min on 32 vCPUs (Intel Xeon).", "Our DFT code, r²SCAN single point with band energies (26 atoms, 32 k-points, bands at 4 k-points): 23 s on 4 vCPUs (Intel Xeon Platinum 8488C).", "Our DFT code, r²SCAN DFPT Γ-point phonons, permittivity and Born charges with their ground state (26 atoms, 60 k-points, further k-points of its own for the field's response): 5.7 min on 16 vCPUs (AMD EPYC).", "Our DFT code, r²SCAN DFPT Γ-point phonons with their ground state (26 atoms, 224 k-points): 13 s on one H100 GPU.", "pydefect, finite-size charge corrections, 11 runs: 2 to 4 s each on 4 vCPUs (AMD EPYC), summing to 28 s.", "Its runs, timed or not, include those on the perfect crystal, and the semilocal search for the defect's structures."]}}